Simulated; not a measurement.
{"formula": "Na3NpO4(OH)2·2H2O", "space_group": "P2_1/c", "property": "refractive index and optical absorption", "method": {"name": "r²SCAN by independent particles, moved to HSE06's gap, without excitons, local fields, phonons or spin–orbit coupling", "program": "dft", "known_error": "In our tests on 54 crystals with direct gaps over 1.2 eV, it missed the refractive index measured below the gap by 3% on average, while Abbe numbers were about a quarter too high, and absorption near the edge was often only half the measured."}, "notes": ["The onsets share the error of HSE06's gap. In our three tests on gaps that end in an empty f level, HSE06 without spin–orbit coupling lay 0 to 1.1 eV above the measured optical gap.", "Coordinates of k are in the reciprocal axes of the conventional cell.", "The remaining notes are on the crystal's structure and ground state.", "Where empty 5f levels set the gap, that in r²SCAN can be far narrower than a hybrid functional's, and we haven't tested it against measurement.", "With spin–orbit coupling a gap in r²SCAN is usually too narrow, so it needn't be nearer the real one than the gap without."], "caution": "Some of these results are doubtful; see the notes after them.", "values": {"refractive_index_at_long_wavelengths": 1.71, "electronic_permittivity": 2.91, "refractive_index_at_589_nm": 1.74, "refractive_index_at_589_nm_by_polarisation": {"at 24° from a": 1.63, "along b": 1.77, "at 47° from c": 1.81}, "birefringence_at_long_wavelengths": 0.168, "birefringence_at_589_nm": 0.182, "abbe_number": 30, "onset_of_direct_absorption_at_1_per_μm_eV": 3.74, "onset_above_band_gap_eV": 0.14, "onset_of_direct_absorption_at_10_per_μm_eV": 4.84, "direct_absorption_at_589_nm_per_μm": 0, "efficiency_of_an_ideal_solar_cell_0.5_μm_thick_by_direct_absorption_percent": 0.4}, "structure": {"cell": {"a": 7.804, "b": 7.725, "c": 6.798, "beta": 113}, "sites": [["Na", "2a", 0, 0, 0], ["Na", "4e", 0.3599, 0.1779, 0.9035], ["Np", "2c", 0, 0, 0.5], ["O", "4e", 0.1231, 0.2154, 0.5424], ["O", "4e", 0.158, 0.561, 0.2832], ["O", "4e", 0.2258, 0.5914, 0.8725], ["O", "4e", 0.474, 0.0526, 0.2484], ["H", "4e", 0.2098, 0.7152, 0.8406], ["H", "4e", 0.3807, -0.008, 0.2913], ["H", "4e", 0.4121, 0.5669, 0.1202]], "relaxed_in": "r²SCAN", "starting_structure": "a measured one from the Crystallography Open Database"}, "ground_state": {"method": "r²SCAN", "program": "dft", "energy_above_hull_meV_per_atom": 5, "magnetic_order": "none"}, "notes_on_the_results": {"notes": ["Every transition is moved up by 1.88 eV, which makes the least direct gap 3.60 eV, as in HSE06. That is also its band gap, to within 0.02 eV.", "The transition across r²SCAN's least direct gap, at the zone-boundary point k = (0.5, 0, 0), is forbidden or nearly so: its Kane energy 2|p|²/m is under 0.01 eV. No transition at that point up to 3.0 eV higher has a mean Kane energy of 1 eV.", "Some polarisation reaches 1 per μm at 3.70 eV, and at 4.62 eV all of them do, a spread of 0.91 eV. The first polarisation lies at 3° from c and the last nearly perpendicular to the bc plane, 90° apart. In between, the strongest absorption falls back to 0.09 per μm, at 4.20 eV.", "Up to 11 eV, the mean ε₂, smoothed, has 7 peaks, of which the lowest in energy and the most prominent are 3.5 at 5.0 eV, 3.0 at 7.8 eV, 3.6 at 9.4 eV and 3.9 at 10.5 eV.", "The shift exceeds the gap that it corrects, so the strength of the absorption near the edge is uncertain. With an empty 5f shell, the real absorption can begin far under HSE06's gap. UO₃'s begins about 1 eV under it (Wei et al., Chem. Sci. 16, 6744, 2025), and uranyl salts absorb from 2.5 eV (Skrodzki et al., Sci. Rep. 8, 11629, 2018), though our HSE06 gives UO₂F₂ a gap of 5.0 eV. If p, d or f levels of Np form a band edge, spin–orbit coupling mixes them, which can brighten a weak or forbidden transition, though not one that parity forbids, and can shrink the spread between polarisations. r²SCAN misplaces the f levels of Np, so the transitions from or to them are unreliable.", "Spin–orbit coupling, which is left out, narrows the least direct gap by 0.37 eV, and may move the onsets by as much."]}, "run_times": {"this_property": ["HSE06 single point with band energies (36 atoms, 24 k-points, bands at 4 k-points): 2.8 min on 16 vCPUs (AMD EPYC).", "r²SCAN single point with independent-particle optics, 2 runs (36 atoms, 48 k-points): 18 s (1 k-point for the optics, 72 empty bands) and 3.2 min (114 empty bands) on 16 vCPUs (AMD EPYC).", "Together these used 1.7 vCPU-hours."]}}